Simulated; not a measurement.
{"formula": "BaEr2CoO5", "space_group": "Pnma", "property": "a calculation that gave no result", "of": {"calculation": "the dielectric response"}, "method": {"name": "the dielectric response, for the crystal as relaxed in r²SCAN+U (U = 2.3 eV on Co)", "program": "our DFT code"}, "notes": ["Perturbation theory here doesn't take r²SCAN+U with spin. So this calculation moves atoms for the vibrations and the Born charges, and takes the electronic permittivity from HSE06, or failing that from PBEsol. It also repeats the whole in PBEsol, for comparison.", "The remaining notes are on the crystal's structure and ground state.", "Er is calculated as trivalent, with its 4f electrons held in the core, so their moment and levels are left out. Its PAW file is pslibrary's, regenerated with an added f projector that was set by agreement with VASP.", "In our tests on oxides, the gap in r²SCAN with a U missed measured ones by 0.5 eV on average, and was about as often too wide as too narrow.", "r²SCAN+U can choose the wrong magnetic order, or give one to a crystal that really has none."], "structure": {"cell": {"a": 12.181, "b": 5.672, "c": 7.003}, "sites": [["Ba", "4c", 0.0994, 0.25, 0.0791], ["Er", "4c", 0.2083, 0.25, 0.6213], ["Er", "4c", 0.4257, 0.25, 0.9018], ["Co", "4c", 0.3468, 0.25, 0.307], ["O", "4c", 0.3973, 0.25, 0.5783], ["O", "8d", 0.0654, 0.5022, 0.6659], ["O", "8d", 0.2246, 0.4997, 0.3628]], "relaxed_in": "r²SCAN+U (U = 2.3 eV on Co)", "starting_structure": "a measured one from the Crystallography Open Database"}, "ground_state": {"method": "r²SCAN+U", "program": "our DFT code", "energy_above_hull_meV_per_atom": 0, "magnetic_order_without_4f_moments": "antiferromagnetic"}, "notes_on_the_results": {"notes": ["It was stopped before it finished."]}, "run_times": {"this_calculation": ["Our DFT code, r²SCAN+U finite-difference Γ-point phonons with their ground state, unfinished (72 atoms, 16 k-points, spin-polarised): 5.5 h on 16 vCPUs (AMD EPYC)."]}}